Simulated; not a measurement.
{"formula": "AgInGa2Br8", "space_group": "P-3", "property": "effective masses", "method": {"name": "r²SCAN+rVV10 without spin–orbit coupling or phonons, as the bare bands' conductivity masses, averaged over each edge's carriers at 300 K", "program": "The DFT code and BoltzTraP2 26.3.1", "known_error": "We have no test on bands as narrow as its holes', whose masses depend strongly on the functional, and whose real carriers often hop as small polarons, while in our tests the electrons' masses of 12 semiconductors were 8% off HSE06's."}, "notes": ["A carrier's mass is the harmonic mean over directions.", "The distance to the next band is the least at one k-point, among the states within 0.1 eV of the edge.", "Spin–orbit coupling on its heavy atoms can change the masses markedly.", "The remaining notes are on the crystal's structure and ground state.", "r²SCAN+rVV10 puts Cu's and Ag's filled d levels too high, so such a compound's gap is typically 1 to 2 eV too narrow, and can close."], "structure": {"cell": {"a": 6.631, "c": 9.585}, "sites": [["Ag", "1a", 0, 0, 0], ["In", "1b", 0, 0, 0.5], ["Ga", "2d", "1/3", "2/3", 0.2556], ["Br", "2d", "1/3", "2/3", 0.4987], ["Br", "6g", -0.0063, 0.3336, 0.1812]], "relaxed_in": "r²SCAN+rVV10", "starting_structure": "a calculated one from the Alexandria database"}, "values": {"electron_mass_mₑ": 0.43, "electron_masses_by_direction_mₑ": {"in the ab plane": 0.42, "along c": 0.45}, "electron_density_of_states_mass_mₑ": 0.42, "effective_density_of_conduction_states_at_300_K_per_cm3": 6.7e+18, "conduction_bottom_at": "Γ", "distance_to_the_next_conduction_band_eV": 0.75, "hole_mass_mₑ": 3.5, "hole_masses_by_direction_mₑ": {"in the ab plane": 3.7, "along c": 3.1}, "hole_density_of_states_mass_mₑ": 6.8, "effective_density_of_valence_states_at_300_K_per_cm3": 4.4e+20, "valence_top_at": "M", "distance_to_the_next_valence_band_eV": 0.0}, "ground_state": {"method": "r²SCAN+rVV10", "program": "dft", "energy_above_hull_meV_per_atom": 19, "magnetic_order": "none"}, "run_times": {"this_property": ["r²SCAN+rVV10 single point with band energies, 5 runs (12 atoms, 24 k-points): from 10 s (bands at 38 k-points) to 27 s (bands at 320 k-points) on 16 vCPUs (Intel Xeon), summing to 97 s.", "r²SCAN+rVV10 single point with band energies (12 atoms, 24 k-points, bands at 16 k-points): 19 s on 4 vCPUs (Intel Xeon).", "BoltzTraP2, band interpolation and Boltzmann transport (12 atoms, 3 bands, 539 irreducible k-points): 18 s on 4 vCPUs (AMD EPYC).", "Together these used 28 vCPU-minutes."]}}